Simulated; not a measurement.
{"material": "amorphous SiO₂/largely crystalline HfO₂ with an oxide layer of 75% Ba and 25% Sr", "family": "dipole layers between amorphous silica and largely crystalline hafnia", "design": {"dopant": "Sr", "codopant": "Ba", "share": 75}, "added_cations_1e14_per_cm2": {"Ba": 5.44, "Sr": 1.81}, "method": "Learned potentials made this structure. NEP89 quenched the two films, and PET-MAD relaxed them, and then, with every mass set to 25 u, melted the middle of the stack at 5000 K, held it at 3200 K for 4.5 ps, cooled it to 1400 K in 9 ps and then to 100 K, and relaxed it. r²SCAN at 500 eV (PAW, Γ point, dipole correction) then relaxed it for up to 12 steps, towards 0.12 eV/Å. Atoms tagged 0 stayed where the potentials put them, and those tagged 2 moved as one body. The undoped stacks' and crystalline oxides' values were calculated beforehand in the DFT code, with the same PAW files. A threshold shift is the vacuum step of a blank, which is the same stack with a layer of HfO₂, less this stack's.", "check_against_measurements": "This method missed its check: for six elements, differences between mean shifts were 0.32 V off, where 0.25 was allowed and predicting no change gives 0.44. That supports a large change's direction, and not its size. The other quantities are unchecked. No measured shift was compared for Ba. Measured with Sr alone, in other stacks: the most negative of five caps of unknown dose (Kirsch et al., Applied Physics Letters, 2008), whose shifts were 0.25 to 0.6 V in size (Sivasubramani et al., VLSI Symposium 2007).", "limits": "There is no silicon channel, gate metal or fixed charge, and the layer was put at the interface by hand. The potentials have no explicit long-range electrostatics. PET-MAD's energies favour large dipoles more than r²SCAN's do, so it probably exaggerates differences between layers. The slab's free faces can set its gap. The melt's height is fixed by an assumed volume for each oxide, which the added thickness mostly repeats.", "note": "This is one small glass. Its step scatters from glass to glass by 0.6 to 1.2 V, depending on the layer, so only the mean of many is a prediction. A state's shares are as the DFT code divides it among the atoms, and another division would give other shares.", "zero_of_the_shifts": "The blank only adds HfO₂ to HfO₂, which should shift nothing, yet its vacuum step lies 0.26 ± 0.05 V from that of the stack with no layer, for an unknown cause. So the zero of these shifts is unsure by about that much, and those from the blank were mostly more negative than the measured ones.", "threshold_shift_of_all_cells_V": {"mean": -1.369, "standard_error": 0.078, "cells": 128, "mean_from_the_stack_with_no_layer": -1.104}, "r2SCAN": {"vacuum_step_hafnia_less_silica_eV": 0.881, "slab_gap_eV": 3.051, "highest_filled_state_shares": {"O": 0.95, "Si": 0.0, "Hf": 0.05, "Ba": 0.0, "Sr": 0.0}, "lowest_empty_state_shares": {"O": 0.61, "Si": 0.38, "Hf": 0.0, "Ba": 0.01, "Sr": 0.0}, "threshold_shift_V": -2.147, "largest_force_left_eV_per_angstrom": 0.067, "dopants": {"Ba": {"effective_coordination_number": 5.7, "oxygen_bond_angstrom": 2.684, "share_of_its_oxygens_on_Si": 0.6, "share_of_its_oxygens_on_Hf": 0.5}, "Sr": {"effective_coordination_number": 5.43, "oxygen_bond_angstrom": 2.52, "share_of_its_oxygens_on_Si": 0.73, "share_of_its_oxygens_on_Hf": 0.36}}, "Si_O_Si_bridges": 42, "oxygens_on_one_Si": 12, "O_O_bonds": 0}, "structure_from_the_learned_potentials": {"cell_angstrom": [10.5, 10.5, 30.0], "elements": "O O Si O O O O O O Si Si O Si Si Si O O O Si O O O Si O O O Si Si O O Si O O O Si O Si O O Si O O O O O Si O Si O Si Si O O Si Si Si O O O O O Si O O O O Si Si O O O O Hf O O Hf Hf O O Hf O O O Hf O O O O O O O O O Hf O O O Hf Hf O O Hf O Hf O O Hf O Hf O Hf O O O Hf O Hf Hf O O O O O Hf Hf O Hf Hf Hf Hf O O O O O O Hf O O O O Hf O O Ba Ba O Sr Ba Ba Ba O Sr O O O O O Ba O", "tags": "0111101110000010111110111110000101101110001000100110001101101110110101012112212111112221121122221122211112222121211112222211211211111122112222221111111111111111", "positions_angstrom": [[4.499, 5.243, 8.314], [1.479, 2.478, 10.377], [5.806, 2.697, 11.172], [3.807, 8.562, 15.06], [1.575, 5.562, 12.649], [5.368, 9.921, 8.144], [4.6, 2.18, 12.25], [9.588, 8.202, 9.655], [8.503, 6.974, 11.33], [0.792, 3.009, 8.965], [7.914, 2.068, 6.69], [8.447, 5.785, 8.824], [2.76, 0.124, 5.95], [0.438, 2.083, 6.18], [9.344, 6.571, 9.914], [2.792, 8.955, 5.537], [4.532, 4.586, 13.694], [8.528, 0.495, 13.84], [1.697, 6.044, 11.118], [0.248, 5.914, 10.362], [2.231, 7.567, 11.127], [0.823, 3.657, 5.795], [3.772, 8.148, 10.983], [7.121, 2.936, 11.986], [4.2, 9.017, 12.217], [10.075, 1.132, 11.659], [1.222, 4.174, 13.429], [3.788, 9.513, 8.338], [1.086, 4.467, 8.246], [6.609, 2.054, 5.685], [2.963, 7.455, 6.367], [4.693, 6.854, 10.482], [4.731, 3.863, 6.06], [5.906, 1.367, 10.127], [4.336, 5.326, 9.916], [4.02, 1.155, 5.532], [4.029, 3.103, 13.545], [5.687, 7.286, 16.205], [1.614, 10.137, 14.52], [8.201, 5.135, 7.367], [9.337, 1.757, 5.937], [6.716, 5.608, 6.798], [3.275, 0.399, 16.323], [8.079, 3.522, 7.394], [2.84, 0.066, 7.569], [6.01, 0.874, 8.56], [5.242, 4.117, 10.512], [5.057, 2.26, 6.218], [9.622, 5.495, 6.596], [9.02, 8.552, 11.166], [10.465, 2.628, 11.184], [3.342, 8.028, 7.844], [1.396, 0.926, 5.49], [5.08, 5.308, 6.785], [3.946, 1.876, 16.451], [2.604, 9.552, 15.641], [7.493, 1.018, 7.881], [2.836, 2.924, 17.046], [10.489, 3.544, 12.5], [1.676, 6.366, 6.384], [2.383, 3.003, 13.279], [9.172, 0.054, 12.494], [9.819, 3.15, 9.784], [4.261, 6.503, 5.987], [3.513, 9.402, 9.909], [0.928, 4.448, 14.954], [0.707, 5.04, 6.734], [5.484, 8.422, 15.026], [0.707, 1.94, 7.762], [2.78, 5.117, 10.343], [5.08, 1.998, 7.831], [6.18, 7.941, 13.681], [9.078, 4.586, 22.971], [0.537, 2.311, 18.744], [5.63, 4.764, 20.712], [3.826, 1.999, 24.077], [7.326, 2.0, 24.079], [3.712, 4.905, 18.779], [5.575, 5.948, 24.452], [2.018, 8.733, 18.96], [1.985, 9.998, 20.872], [7.091, 2.559, 19.345], [2.057, 7.324, 20.54], [9.168, 8.817, 19.072], [0.322, 8.722, 22.695], [9.079, 3.144, 24.501], [3.826, 8.722, 22.692], [10.085, 9.138, 12.285], [8.917, 2.856, 17.148], [3.83, 6.0, 22.493], [0.373, 4.826, 18.751], [8.03, 9.844, 11.396], [7.32, 8.72, 22.694], [9.071, 9.834, 22.978], [7.324, 6.002, 22.493], [9.072, 0.7, 24.451], [2.033, 4.803, 20.815], [0.316, 6.162, 20.317], [5.574, 9.838, 22.981], [7.331, 3.471, 22.685], [2.075, 3.141, 24.495], [0.377, 0.908, 20.33], [3.368, 10.258, 18.817], [2.192, 3.474, 19.256], [8.267, 5.756, 15.393], [0.326, 6.002, 22.492], [5.579, 4.588, 22.97], [5.575, 0.703, 24.458], [0.323, 7.245, 24.081], [9.086, 10.024, 20.853], [3.825, 7.246, 24.081], [5.609, 0.019, 20.721], [9.07, 8.39, 24.506], [5.713, 4.645, 16.952], [7.161, 6.074, 16.894], [4.102, 2.548, 19.569], [7.318, 6.112, 20.431], [0.324, 1.998, 24.075], [2.074, 5.946, 24.448], [3.828, 3.47, 22.683], [2.074, 0.699, 24.448], [0.322, 0.751, 22.492], [8.955, 7.351, 20.463], [5.555, 3.684, 18.725], [7.321, 7.246, 24.082], [0.285, 7.52, 18.712], [9.188, 3.463, 18.985], [2.074, 9.833, 22.976], [7.494, 0.872, 20.344], [3.868, 6.328, 20.205], [7.807, 10.363, 18.615], [5.743, 7.281, 20.1], [9.209, 2.054, 20.496], [0.278, 10.076, 18.779], [3.832, 0.751, 22.494], [2.074, 8.389, 24.504], [3.68, 0.804, 20.424], [2.015, 2.06, 20.723], [7.322, 0.752, 22.495], [0.326, 3.471, 22.681], [5.571, 8.392, 24.51], [2.078, 4.585, 22.97], [9.075, 5.948, 24.45], [5.577, 3.146, 24.496], [6.944, 5.482, 13.159], [10.495, 6.584, 16.288], [1.828, 8.671, 16.765], [6.096, 10.367, 12.936], [2.238, 0.198, 12.201], [5.518, 9.148, 18.158], [3.554, 5.72, 16.243], [3.566, 7.488, 18.544], [7.378, 1.215, 16.348], [9.121, 4.808, 20.833], [5.308, 1.94, 17.31], [8.154, 7.69, 17.704], [4.347, 2.189, 14.858], [6.038, 9.883, 15.45], [0.573, 1.898, 16.15], [7.593, 5.065, 18.695]]}, "structure_after_r2SCAN": {"cell_angstrom": [10.5, 10.5, 30.0], "elements": "O O Si O O O O O O Si Si O Si Si Si O O O Si O O O Si O O O Si Si O O Si O O O Si O Si O O Si O O O O O Si O Si O Si Si O O Si Si Si O O O O O Si O O O O Si Si O O O O Hf O O Hf Hf O O Hf O O O Hf O O O O O O O O O Hf O O O Hf Hf O O Hf O Hf O O Hf O Hf O Hf O O O Hf O Hf Hf O O O O O Hf Hf O Hf Hf Hf Hf O O O O O O Hf O O O O Hf O O Ba Ba O Sr Ba Ba Ba O Sr O O O O O Ba O", "tags": "0111101110000010111110111110000101101110001000100110001101101110110101012112212111112221121122221122211112222121211112222211211211111122112222221111111111111111", "positions_angstrom": [[4.499, 5.243, 8.314], [1.46, 2.408, 10.348], [5.891, 2.646, 11.124], [4.055, 8.058, 15.003], [1.63, 5.422, 12.628], [5.368, 9.921, 8.144], [4.767, 2.045, 12.2], [9.522, 8.17, 9.673], [8.492, 6.891, 11.35], [0.792, 3.009, 8.965], [7.914, 2.068, 6.69], [8.447, 5.785, 8.824], [2.76, 0.124, 5.95], [0.438, 2.083, 6.18], [9.342, 6.538, 9.938], [2.792, 8.955, 5.537], [4.643, 4.247, 13.84], [8.514, 0.401, 13.839], [1.72, 5.986, 11.121], [0.261, 5.908, 10.375], [2.266, 7.507, 11.158], [0.823, 3.657, 5.795], [3.81, 8.094, 10.985], [7.272, 2.933, 11.796], [4.231, 8.956, 12.223], [9.993, 1.062, 11.588], [1.344, 3.99, 13.375], [3.788, 9.513, 8.338], [1.086, 4.467, 8.246], [6.609, 2.054, 5.685], [2.963, 7.455, 6.367], [4.712, 6.806, 10.465], [4.731, 3.863, 6.06], [5.945, 1.331, 10.096], [4.353, 5.281, 9.92], [4.02, 1.155, 5.532], [4.1, 2.814, 13.514], [6.008, 6.659, 15.963], [1.776, 9.531, 14.498], [8.201, 5.135, 7.367], [9.337, 1.757, 5.937], [6.716, 5.608, 6.798], [3.451, -0.13, 16.245], [8.079, 3.522, 7.394], [2.84, 0.066, 7.569], [6.01, 0.874, 8.56], [5.246, 4.064, 10.507], [5.057, 2.26, 6.218], [9.622, 5.495, 6.596], [8.928, 8.488, 11.183], [10.446, 2.552, 11.157], [3.342, 8.028, 7.844], [1.396, 0.926, 5.49], [5.08, 5.308, 6.785], [4.104, 1.35, 16.314], [2.825, 8.994, 15.602], [7.493, 1.018, 7.881], [3.016, 2.383, 16.951], [10.55, 3.417, 12.501], [1.676, 6.366, 6.384], [2.476, 2.81, 13.12], [9.083, 0.008, 12.446], [9.82, 3.158, 9.777], [4.261, 6.503, 5.987], [3.526, 9.356, 9.91], [1.16, 4.184, 14.924], [0.707, 5.04, 6.734], [5.723, 7.929, 14.957], [0.707, 1.94, 7.762], [2.788, 5.074, 10.307], [5.08, 1.998, 7.831], [6.342, 7.693, 13.507], [9.356, 3.814, 22.888], [0.789, 1.579, 18.653], [5.93, 3.989, 20.625], [4.104, 1.227, 23.994], [7.604, 1.228, 23.996], [3.974, 4.191, 18.747], [5.853, 5.176, 24.369], [2.29, 8.038, 18.934], [2.268, 9.27, 20.773], [7.342, 1.772, 19.133], [2.317, 6.603, 20.494], [9.444, 8.091, 19.043], [0.6, 7.95, 22.612], [9.357, 2.372, 24.418], [4.104, 7.95, 22.609], [10.019, 9.101, 12.257], [9.201, 2.287, 17.05], [4.108, 5.228, 22.41], [0.67, 4.091, 18.708], [7.924, 9.769, 11.408], [7.598, 7.948, 22.611], [9.349, 9.062, 22.896], [7.602, 5.23, 22.41], [9.35, -0.072, 24.368], [2.321, 4.075, 20.744], [0.599, 5.433, 20.249], [5.852, 9.066, 22.898], [7.608, 2.7, 22.602], [2.353, 2.369, 24.412], [0.641, 0.194, 20.261], [3.67, 9.534, 18.722], [2.453, 2.752, 19.178], [8.51, 5.148, 15.295], [0.604, 5.23, 22.409], [5.857, 3.816, 22.887], [5.853, -0.069, 24.375], [0.601, 6.473, 23.998], [9.352, 9.298, 20.78], [4.102, 6.474, 23.998], [5.883, -0.703, 20.614], [9.348, 7.618, 24.423], [5.915, 4.099, 16.922], [7.42, 5.418, 16.812], [4.381, 1.795, 19.408], [7.592, 5.358, 20.367], [0.602, 1.226, 23.992], [2.352, 5.174, 24.365], [4.106, 2.698, 22.6], [2.352, -0.073, 24.365], [0.6, -0.021, 22.409], [9.225, 6.605, 20.394], [5.813, 3.016, 18.636], [7.599, 6.474, 24.0], [0.566, 6.799, 18.634], [9.475, 2.776, 18.93], [2.352, 9.061, 22.893], [7.76, 0.161, 20.279], [4.117, 5.587, 20.181], [8.073, 9.62, 18.577], [6.006, 6.526, 20.067], [9.462, 1.337, 20.414], [0.536, 9.344, 18.729], [4.11, -0.021, 22.411], [2.352, 7.617, 24.421], [3.961, 0.087, 20.333], [2.293, 1.334, 20.629], [7.6, -0.02, 22.412], [0.604, 2.699, 22.598], [5.849, 7.621, 24.427], [2.356, 3.813, 22.887], [9.353, 5.176, 24.367], [5.855, 2.374, 24.413], [7.054, 5.213, 13.194], [10.664, 6.326, 16.085], [2.128, 8.059, 16.724], [6.034, 10.224, 13.188], [2.142, -0.052, 12.273], [5.803, 8.376, 18.164], [3.721, 5.217, 16.315], [3.83, 6.771, 18.51], [7.656, 0.571, 16.545], [9.385, 4.063, 20.74], [5.517, 1.456, 17.045], [8.417, 7.01, 17.625], [4.299, 1.661, 14.66], [6.272, 9.338, 15.532], [0.77, 1.507, 16.02], [7.872, 4.36, 18.6]]}, "run_times": ["melt and quench of 2 cells with the learned potential PET-MAD, 64 runs (160 atoms): 3,698 to 8,943 s each on 4 vCPUs (AMD EPYC, Intel Xeon).", "r²SCAN relaxation, 128 runs (160 atoms): 133 to 767 s each on 16 vCPUs (AMD EPYC, Intel Xeon).", "HSE06 single point, 4 runs (160 atoms): 456 to 1,087 s each on 16 vCPUs (AMD EPYC, Intel Xeon)."]}